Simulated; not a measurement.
{"formula": "Ca2La3", "space_group": "R-3m", "property": "plasma frequency and Fermi velocity", "method": {"name": "r²SCAN", "program": "The DFT code and BoltzTraP2 26.3.1", "known_error": "In our tests on 28 metals, its plasma frequencies missed the measured ones by 13% in the median and were mostly too high, most of all in the magnets Fe and FeSn, at 1.7 and 2.6 times the measured."}, "notes": ["BoltzTraP2 interpolated the bands from 299 irreducible k-points. The sums over the Fermi surface are at 300 K, without spin–orbit coupling. The plasma frequency is Drude's, unscreened. All electrons are taken to have one mean free path λ, which isn't calculated. Correlations that make electrons heavier are left out.", "These are the figures of the magnetic order that is given, and can change much with that order.", "The remaining notes are on the crystal's structure and ground state.", "r²SCAN can give a metal moments that are too large, or that the real one lacks, and can choose the wrong order."], "caution": "The crystal's structure or ground state is in some doubt; see the notes after the results.", "structure": {"cell": {"a": 3.822, "c": 47.728}, "sites": [["Ca", "6c", 0, 0, 0.2015], ["La", "3a", 0, 0, 0], ["La", "6c", 0, 0, 0.3975]], "relaxed_in": "r²SCAN", "starting_structure": "a calculated one from the Alexandria database"}, "values": {"plasma_frequency_eV": 2.45, "rms_fermi_velocity_1e5_m_per_s": 3.09, "resistivity_times_mean_free_path_1e-16_ohm_m2": 26.8, "lowest_plasma_frequency_eV": 2.37, "highest_plasma_frequency_eV": 2.6, "resistivity_times_mean_free_path_along_best_axis_1e-16_ohm_m2": 25.0, "resistivity_times_mean_free_path_along_worst_axis_1e-16_ohm_m2": 27.8, "spin_polarisation_of_current_percent": -16}, "ground_state": {"method": "r²SCAN", "program": "dft", "energy_above_hull_meV_per_atom": 19, "magnetic_order": "ferromagnetic", "kind_of_order_is_decided_in_this_method": false}, "notes_on_the_results": {"notes": ["The plasma frequency is 2.37 eV in the ab plane and 2.60 along c, with a root mean square of 2.45.", "The resistivity times λ is 27.8 × 10⁻¹⁶ Ω m² in the ab plane and 25.0 along c, with a harmonic mean of 26.8.", "The mean plasma frequency is 1.59 eV for the majority spin and 1.87 eV for the minority spin, which add in squares. In these sums the two spins have 0.43 and 0.54 states per eV and atom, with root-mean-square velocities of 3.02 and 3.15 × 10⁵ m/s. With one relaxation time, the current's spin polarisation is 16%, in favour of the minority spin.", "The remaining notes are on the crystal's structure and ground state.", "The magnetic order is undecided, since the lowest states are too close to rank with confidence.", "The magnetic order is in doubt, since the runs that ranked the orders may have filled the orbitals differently."]}, "run_times": {"this_property": ["r²SCAN single point with band energies, 8 runs (5 atoms, 578 k-points, spin-polarised): from 22 s (bands at 44 k-points) to 46 s (bands at 299 k-points) on 16 vCPUs (AMD EPYC), summing to 4.0 min.", "BoltzTraP2, band interpolation and Boltzmann transport, 3 runs (5 atoms, 14 bands): from 5 s (44 irreducible k-points) to 6 s (299 irreducible k-points) on 4 vCPUs (AMD EPYC), summing to 16 s.", "Together these used 65 vCPU-minutes."]}}